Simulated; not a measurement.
{"formula": "ZnWO3F2", "space_group": "Cmcm", "property": "effective masses", "method": {"name": "r²SCAN without spin–orbit coupling or phonons, as the bare bands' conductivity masses, averaged over each edge's carriers at 300 K", "program": "The DFT code and BoltzTraP2 26.3.1", "known_error": "We have no test on bands as narrow as its holes', whose masses depend strongly on the functional, and whose real carriers often hop as small polarons, while in our tests the electrons' masses of 12 semiconductors were 8% off HSE06's."}, "notes": ["A carrier's mass is the harmonic mean over directions.", "The distance to the next band is the least at one k-point, among the states within 0.1 eV of the edge.", "Coordinates of k are in the reciprocal axes of the conventional cell.", "The remaining notes are on the crystal's structure and ground state.", "In a wide-gap oxide of Ti, V, Nb, Ta, Mo or W, the gap in r²SCAN is typically 0 to 15% below the measured edge of absorption, by our tests."], "values": {"electron_mass_mₑ": 1.4, "electron_masses_by_direction_mₑ": {"along a": 0.63, "along b": 2.8, "along c": 4.2}, "electron_density_of_states_mass_mₑ": 1.8, "effective_density_of_conduction_states_at_300_K_per_cm3": 6e+19, "conduction_bottom_at": "zone-boundary point k = (0, 1, 0)", "distance_to_the_next_conduction_band_eV": 0.03, "hole_mass_mₑ": 4.5, "hole_masses_by_direction_mₑ": {"along a": 3.5, "along c": 4.3, "along b": 6.9}, "hole_density_of_states_mass_mₑ": 7.0, "effective_density_of_valence_states_at_300_K_per_cm3": 4.6e+20, "valence_top_at": "zone-boundary point k = (0.5, 0.5, 0)", "distance_to_the_next_valence_band_eV": 0.0}, "structure": {"cell": {"a": 3.655, "b": 10.042, "c": 9.627}, "sites": [["Zn", "4a", 0, 0, 0], ["W", "4c", 0, 0.2686, 0.25], ["O", "4c", 0, 0.8136, 0.25], ["O", "8f", 0, 0.157, 0.11], ["F", "8f", 0, 0.4296, 0.1095]], "relaxed_in": "r²SCAN", "starting_structure": "a calculated one from the Open Quantum Materials Database"}, "ground_state": {"method": "r²SCAN", "program": "dft", "energy_above_hull_meV_per_atom": 14, "magnetic_order": "none"}, "notes_on_the_results": {"notes": ["The remaining notes are on the crystal's structure and ground state.", "The crystal's relaxation began in space group P2_1/m with 14 atoms in the primitive cell, and ended within 0.03 Å of the higher symmetry of space group Cmcm."]}, "run_times": {"this_property": ["r²SCAN single point with band energies, 5 runs (14 atoms, 60 k-points): from 6 s (bands at 100 k-points) to 16 s (bands at 320 k-points) on 16 vCPUs (AMD EPYC), summing to 55 s.", "BoltzTraP2, band interpolation and Boltzmann transport (14 atoms, 8 bands, 615 irreducible k-points): 10 s on 4 vCPUs (AMD EPYC).", "Together these used 15 vCPU-minutes."]}}